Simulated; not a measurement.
{"formula": "TaCoRuSn", "space_group": "F-43m", "property": "magnetic ground state among collinear orders", "method": {"name": "r²SCAN", "program": "dft", "known_error": "On insulators without a U in our tests, it told rightly whether a magnet has a net moment or is an antiferromagnet in 124 of 135, missed measured ordered moments by 0.4 μB on average, and gave an order to 9 of 22 that really have none. Its competing phases and elements may have used any of our builds. Put on one zero, their energies agreed within 0.13 meV per atom in nine of ten, but about one magnetic run in fifty ended in another state."}, "notes": ["The moments are spins alone, and a site's is that within a sphere whose radius is about 0.4 of its atom's shortest bond.", "The values with spin–orbit coupling rest on a further run, with no atom moved and the spins started along c. All the others leave it out.", "r²SCAN puts the magnetic metals Cr, Fe and Co too low in energy beside many of their compounds, so one that has been made can seem unstable, most of all where that element is among its competing phases.", "In an intermetallic compound, boride, carbide or silicide of a transition metal, the gap in r²SCAN can be too wide as well as too narrow."], "caution": "Some of these results are doubtful; see the notes after them.", "values": {"magnetic_order": "ferromagnetic", "kind_of_order_is_decided_in_this_method": true, "net_moment_μB_per_formula_unit": 2.0, "magnetisation_T": 0.38, "site_moments_μB": {"Ta": 0.07, "Co": 1.65, "Ru": 0.32}, "with_spin_orbit": {"sizes_of_spin_moments_μB": {"Co": 1.65, "Ru": 0.32}, "net_spin_moment_μB_per_formula_unit": 2.0}, "without_it_on_the_same_k_points": {"sizes_of_spin_moments_μB": {"Co": 1.65, "Ru": 0.32}, "net_spin_moment_μB_per_formula_unit": 2.0}, "list_of_orders": [{"order": "parallel spins", "energy_meV_per_magnetic_atom": 0}, {"order": "spins opposed in 1/4 of the Co–Co pairs at 4.44 Å and half at 6.27 Å", "energy_meV_per_magnetic_atom": 31}, {"order": "spins opposed in half of the Co–Co pairs at 4.44 Å and all at 6.27 Å", "energy_meV_per_magnetic_atom": 55}, {"order": "spins opposed in 2/3 of the Co–Co pairs at 4.44 Å and 1/3 at 6.27 Å", "energy_meV_per_magnetic_atom": 62}]}, "structure": {"cell": {"a": 6.274}, "sites": [["Ta", "4a", 0, 0, 0], ["Co", "4c", 0.25, 0.25, 0.25], ["Ru", "4d", 0.75, 0.75, 0.75], ["Sn", "4b", 0.5, 0.5, 0.5]], "relaxed_in": "r²SCAN", "starting_structure": "a calculated one from the Open Quantum Materials Database"}, "ground_state": {"method": "r²SCAN", "program": "dft", "energy_above_hull_meV_per_atom": 22}, "notes_on_the_results": {"notes": ["By their coarse meshes of k-points, the list's energies can be several meV off.", "This is the lowest state found from seven collinear starts. The list's distances and energies, per Co, are from rougher runs with fewer k-points, on the structure relaxed from parallel spins. With the two compared states relaxed and with the full k-points, the best other state of short period (spins opposed in half of the pairs at 4.44 Å and all at 6.27 Å) lies 55 meV per Co higher. An order that turns over less often, as with two layers up and two down, or unevenly, as with one spin in four, lies closer to parallel spins, at +31 meV per Co in the rougher runs, but isn't counted as the best other state. The list leaves out further states, from +64 up."]}}